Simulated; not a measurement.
{"formula": "ZnRh2Te4", "space_group": "Fd-3m", "property": "lattice thermal conductivity", "of": {"temperature_K": 300}, "method": {"name": "the phonons' Boltzmann equation with three-phonon, four-phonon and isotope scattering, and wave-like tunnelling between branches, on forces from r²SCAN+rVV10", "program": "The DFT code, phono3py 4.13 and FourPhonon 1.3, with our own scripts for the force constants", "known_error": "In our test of r²SCAN near 300 K on 44 crystals that are bonded in three dimensions, it lay typically 13% above single crystals' measured values and 50% above polycrystals', and one in ten was off by a factor of 2."}, "notes": ["The crystal is taken as perfectly ordered, and any mixing of its elements on one kind of site, as in a solid solution, would usually lower the conductivity, and greatly if their masses differ widely.", "The conductivity is a mean over directions, for the perfect lattice as it is at 0 K, whether or not that survives to this temperature.", "The force constants were fitted to the forces in 44 randomly displaced supercells, without the long-range forces of Born charges, for which the crystal's gap in r²SCAN+rVV10 is too narrow.", "The strongest bonds set the cubic forces' share, which says little of a loosely held atom.", "The carriers' medians are weighted by the heat that each mode carries, and that of the free path needn't be the product of the other two. These medians follow whichever modes still carry the heat, so more scattering can raise them.", "Branches are counted from the lowest at each wavevector.", "The phonons' mesh has 729 wavevectors, and a listed mode's share of the heat is that of all its equivalent wavevectors together. The modes nearest Γ also stand for the longer waves that the mesh misses, so their shares, and those of the lowest frequencies, depend on the mesh.", "Tunnelling between branches is in the conductivity, and is left out of the shares of the heat and of the medians.", "Wavevectors q are in the reciprocal axes of the conventional cell.", "The values leave out spin–orbit coupling.", "The remaining notes are on the crystal's structure and ground state.", "With spin–orbit coupling a gap in r²SCAN+rVV10 is usually too narrow, so it needn't be nearer the real one than the gap without."], "caution": "The crystal's structure or ground state is in some doubt; see the notes after the results.", "structure": {"origin_choice": 2, "cell": {"a": 11.166}, "sites": [["Zn", "8a", 0.125, 0.125, 0.125], ["Rh", "16d", 0.5, 0.5, 0.5], ["Te", "32e", 0.263, 0.263, 0.263]], "relaxed_in": "r²SCAN+rVV10", "starting_structure": "a calculated one from the Open Quantum Materials Database"}, "values": {"conductivity_W_per_m_K": 9.9, "isotopically_pure_conductivity_W_per_m_K": 10, "conductivity_in_100_nm_grains_W_per_m_K": 4.4, "frequency_below_which_heat_is_carried_in_100_nm_grains_cm-1": {"50%": 53, "90%": 121}, "percent_of_heat_by_the_lowest_three_branches_in_100_nm_grains": 63, "lattice_thermal_diffusivity_mm2_per_s": 6.3, "isochoric_heat_capacity_MJ_per_m3_K": 1.59, "heat_carriers": {"median_free_path_nm": 140, "median_speed_km_per_s": 2.0, "median_lifetime_ps": 57, "percent_of_heat_capacity_that_carries_half_the_heat": 0.88}, "frequency_below_which_heat_is_carried_cm-1": {"50%": 36, "90%": 95}, "percent_of_heat_by_frequency_cm-1": {"0 to 20": 21, "20 to 40": 35, "40 to 60": 23, "60 to 80": 7, "80 to 100": 5, "100 to 120": 4, "120 to 140": 2, "over 140": 3}, "percent_of_heat_by_branch": {"1": 29, "2": 34, "3": 19, "4": 1, "5": 2, "6": 2, "7 to 42": 12}, "modes_that_carry_the_most_heat": [{"branch": 1, "at": "q = (1/9, 1/9, 1/9)", "equivalent_wavevectors": 8, "frequency_cm-1": 12, "speed_km_per_s": 2.0, "lifetime_ps": 580, "percent_of_heat": 5.6}, {"branch": 2, "at": "q = (1/9, 1/9, 1/9)", "equivalent_wavevectors": 8, "frequency_cm-1": 12, "speed_km_per_s": 2.0, "lifetime_ps": 580, "percent_of_heat": 5.6}, {"branch": 3, "at": "q = (1/9, 1/9, 1/9)", "equivalent_wavevectors": 8, "frequency_cm-1": 24, "speed_km_per_s": 4.1, "lifetime_ps": 130, "percent_of_heat": 5.4}, {"branch": 1, "at": "q = (2/9, 0, 0)", "equivalent_wavevectors": 6, "frequency_cm-1": 15, "speed_km_per_s": 2.2, "lifetime_ps": 500, "percent_of_heat": 4.1}, {"branch": 2, "at": "q = (2/9, 0, 0)", "equivalent_wavevectors": 6, "frequency_cm-1": 15, "speed_km_per_s": 2.2, "lifetime_ps": 500, "percent_of_heat": 4.1}, {"branch": 2, "at": "q = (1/3, 1/9, 1/9)", "equivalent_wavevectors": 24, "frequency_cm-1": 23, "speed_km_per_s": 2.0, "lifetime_ps": 150, "percent_of_heat": 3.1}, {"branch": 2, "at": "q = (2/9, 2/9, 0)", "equivalent_wavevectors": 12, "frequency_cm-1": 21, "speed_km_per_s": 2.2, "lifetime_ps": 230, "percent_of_heat": 3.1}, {"branch": 3, "at": "q = (1/3, 1/9, 1/9)", "equivalent_wavevectors": 24, "frequency_cm-1": 43, "speed_km_per_s": 3.7, "lifetime_ps": 38, "percent_of_heat": 2.7}], "heat_capacity_weighted_anharmonic_linewidth_percent_of_frequency": 0.56, "cubic_forces_at_classical_thermal_displacements_percent_of_harmonic": 17, "four_phonon_percent_of_heat_carrying_phonons_scattering": 5, "tunnelling_percent_of_conductivity": 2}, "ground_state": {"method": "r²SCAN+rVV10", "program": "dft", "energy_above_hull_meV_per_atom": 52, "magnetic_order": "none"}, "notes_on_the_results": {"notes": ["The conductivity would be 5% higher without four-phonon scattering, and 1% lower in the relaxation-time approximation.", "Our own correction for the longest sound waves, which phono3py's mesh samples poorly, gives 13% of the conductivity.", "The grains' walls are taken to scatter every phonon. The conductivity in grains includes 0.22 W/(m K) of tunnelling, which was calculated again with the walls' scattering added to the modes' widths.", "By the fitted force constants, the lowest optical mode at Γ is 76 cm⁻¹, with 68% of its kinetic energy on Te and 32% on Rh; and the lowest mode of the waves that double the cell, at L, is 42 cm⁻¹, moving the atoms mostly across the wavevector, with 68% of its kinetic energy on Te and 26% on Rh. A mode can be low because its atoms are heavy, so these shares needn't show which atom is held most loosely.", "A separate calculation of its harmonic spectrum, by frozen waves, found no imaginary mode at its own wavevectors.", "The remaining notes are on the crystal's structure and ground state.", "In r²SCAN+rVV10, a gap as narrow as this crystal's is often half the real one, or less.", "Spin–orbit coupling takes the ground state's density of states at the Fermi level from 0.00 to 0.22 per eV per atom."]}, "run_times": {"this_property": ["Drawing of randomly displaced supercells: 1 s on 4 vCPUs (Intel Xeon).", "r²SCAN+rVV10 single point, 48 runs: from 30 s (42 atoms, 24 k-points) to 74 s (70 atoms, 16 k-points) on 16 vCPUs, summing to 41 min.", "phono3py and FourPhonon, phonon Boltzmann transport with three-phonon scattering and randomly sampled four-phonon processes, after a fit of force constants to given forces (14 atoms, 729 three-phonon q-points): 92 s on 16 vCPUs (AMD EPYC).", "Together these used 11 vCPU-hours."]}}